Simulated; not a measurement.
{"formula": "Ba2NiZrS5", "space_group": "Cmc2_1", "property": "lattice thermal conductivity", "of": {"temperature_K": 600}, "method": {"name": "the phonons' Boltzmann equation with three-phonon, four-phonon and isotope scattering but none by spins, and wave-like tunnelling between branches, on forces from r²SCAN+rVV10", "program": "The DFT code, phono3py 4.13 and FourPhonon 1.3, with our own scripts for the force constants", "known_error": "In our test of r²SCAN near 300 K on 7 crystals with such strongly damped phonons, it was typically a factor of 1.4 from the measured value, and mostly too low. None of those was a metal or a magnet, or held hydrogen."}, "notes": ["The crystal is taken as perfectly ordered, and any mixing of its elements on one kind of site, as in a solid solution, would usually lower the conductivity, and greatly if their masses differ widely.", "The conductivity is a mean over directions, for the perfect lattice as it is at 0 K, whether or not that survives to this temperature.", "The force constants were fitted to the forces in 40 randomly displaced supercells, with Born charges found by perturbation theory with PBEsol+U, on the crystal as relaxed in that, with a U of 6.2 eV on Ni.", "The strongest bonds set the cubic forces' share, which says little of a loosely held atom.", "The carriers' medians are weighted by the heat that each mode carries, and that of the free path needn't be the product of the other two. These medians follow whichever modes still carry the heat, so more scattering can raise them.", "The carriers' speed along a direction is only its part that way, and the figures that name no direction are of the mean.", "Branches are counted from the lowest at each wavevector.", "The phonons' mesh has 390 wavevectors, and a listed mode's share of the heat is that of all its equivalent wavevectors together. The modes nearest Γ also stand for the longer waves that the mesh misses, so their shares, and those of the lowest frequencies, depend on the mesh. The four-phonon rates are sampled at random, so the lifetime and share of a mode that is scattered mostly that way can be far off.", "Tunnelling between branches is in the conductivity, and is left out of the shares of the heat and of the medians.", "An element's sites are numbered in the order in which the structure lists them.", "The heat capacity and the diffusivity too are the vibrations' alone.", "Wavevectors q are in the reciprocal axes of the conventional cell. After ≡ comes the shortest equivalent one.", "The remaining notes are on the crystal's structure and ground state.", "r²SCAN's large moments can open a gap in a chalcogenide or pnictide of Fe, Co or Ni that is really a metal, as FeSe is, though a real gap may also be over twice as wide.", "r²SCAN+rVV10 can choose the wrong magnetic order, or give one to a crystal that really has none."], "caution": "Some of these results are doubtful; see the notes after them.", "structure": {"cell": {"a": 4.028, "b": 17.356, "c": 12.574}, "sites": [["Ba", "4a", 0, 0.1223, 0], ["Ba", "4a", 0, 0.1184, 0.364], ["Ni", "4a", 0, 0.4375, 0.1098], ["Zr", "4a", 0, 0.1964, 0.6922], ["S", "4a", 0, 0.0466, 0.6879], ["S", "4a", 0, 0.3019, 0.3254], ["S", "4a", 0, 0.3101, 0.053], ["S", "4a", 0, 0.3392, 0.6825], ["S", "4a", 0, 0.4972, 0.9505]], "relaxed_in": "r²SCAN+rVV10", "starting_structure": "a calculated one from the Alexandria database"}, "values": {"conductivity_W_per_m_K": 1.0, "conductivity_by_axis_W_per_m_K": {"a": 1.8, "b": 0.57, "c": 0.68}, "isotopically_pure_conductivity_W_per_m_K": 1.0, "conductivity_in_100_nm_grains_W_per_m_K": 0.88, "conductivity_by_axis_within_one_100_nm_grain_W_per_m_K": {"a": 1.6, "b": 0.49, "c": 0.57}, "frequency_below_which_heat_is_carried_in_100_nm_grains_cm-1": {"50%": 47, "90%": 110}, "percent_of_heat_by_the_lowest_three_branches_in_100_nm_grains": 49, "lattice_thermal_diffusivity_mm2_per_s": 0.6, "isochoric_heat_capacity_MJ_per_m3_K": 1.66, "heat_carriers": {"median_free_path_nm": 8.4, "median_speed_km_per_s": 2.0, "median_lifetime_ps": 3.9, "percent_of_heat_capacity_that_carries_half_the_heat": 1.0}, "heat_carriers_along_the_best_direction": {"median_speed_km_per_s": 1.7, "median_lifetime_ps": 3.0, "percent_of_heat_capacity_that_carries_half_the_heat": 1.6}, "heat_carriers_along_the_worst_direction": {"median_speed_km_per_s": 1.6, "median_lifetime_ps": 8.2, "percent_of_heat_capacity_that_carries_half_the_heat": 0.1}, "frequency_below_which_heat_is_carried_cm-1": {"50%": 41, "90%": 106}, "percent_of_heat_by_frequency_cm-1": {"0 to 20": 14, "20 to 40": 34, "40 to 60": 19, "60 to 80": 11, "80 to 100": 10, "100 to 120": 5, "120 to 140": 1, "140 to 160": 1, "over 160": 5}, "percent_of_heat_by_branch": {"1": 20, "2": 22, "3": 14, "4": 7, "5": 4, "6": 2, "7 to 54": 30}, "modes_that_carry_the_most_heat": [{"branch": 3, "at": "q = (0, 0, 1/5)", "equivalent_wavevectors": 2, "frequency_cm-1": 20, "speed_km_per_s": 3.7, "lifetime_ps": 24, "percent_of_heat": 3.3}, {"branch": 1, "at": "q = (1/13, 0, 1/5)", "equivalent_wavevectors": 4, "frequency_cm-1": 20, "speed_km_per_s": 2.3, "lifetime_ps": 26, "percent_of_heat": 2.8}, {"branch": 2, "at": "q = (0, 1/3, 0)", "equivalent_wavevectors": 2, "frequency_cm-1": 18, "speed_km_per_s": 2.7, "lifetime_ps": 28, "percent_of_heat": 2.7}, {"branch": 2, "at": "q = (1/13, 0, 0)", "equivalent_wavevectors": 2, "frequency_cm-1": 18, "speed_km_per_s": 2.8, "lifetime_ps": 26, "percent_of_heat": 2.6}, {"branch": 2, "at": "q = (1/13, 0, 1/5)", "equivalent_wavevectors": 4, "frequency_cm-1": 20, "speed_km_per_s": 2.6, "lifetime_ps": 16, "percent_of_heat": 2.2}, {"branch": 3, "at": "q = (0, 1/3, 0)", "equivalent_wavevectors": 2, "frequency_cm-1": 23, "speed_km_per_s": 3.4, "lifetime_ps": 14, "percent_of_heat": 2.1}, {"branch": 4, "at": "q = (1/13, 1/3, 1/5)", "equivalent_wavevectors": 8, "frequency_cm-1": 45, "speed_km_per_s": 3.7, "lifetime_ps": 3.6, "percent_of_heat": 1.9}, {"branch": 3, "at": "q = (0, 1/3, 1/5)", "equivalent_wavevectors": 4, "frequency_cm-1": 30, "speed_km_per_s": 3.3, "lifetime_ps": 7.7, "percent_of_heat": 1.7}], "heat_capacity_weighted_anharmonic_linewidth_percent_of_frequency": 6.6, "cubic_forces_at_classical_thermal_displacements_percent_of_harmonic": 28, "four_phonon_percent_of_heat_carrying_phonons_scattering": 19, "tunnelling_percent_of_conductivity": 24}, "ground_state": {"method": "r²SCAN+rVV10", "program": "dft", "energy_above_hull_meV_per_atom": 55, "magnetic_order": "antiferromagnetic"}, "notes_on_the_results": {"notes": ["The forces are those of the antiferromagnetic state that was calculated, at 0 K. Its spins then have less symmetry than the crystal, so the fit averages the force constants over their domains, and misses the harmonic forces by 0.3%. Heat that the spins carry is left out, and so is their scattering of phonons. That scattering would lower the lattice's part, above all where the spins are disordered. In our test at 300 K, MnF₂, MnO and MnTe, and NiO and Fe₂O₃ with a U, came out at 0.7 to 1.4 times their measured conductivities, but Cr₂O₃ at 3.4 times.", "The conductivity would be 22% higher without four-phonon scattering, and 3% lower in the relaxation-time approximation.", "Our own correction for the longest sound waves, which phono3py's mesh samples poorly, gives 10% of the conductivity.", "The grains' walls are taken to scatter every phonon. The conductivity in grains includes 0.24 W/(m K) of tunnelling, which was calculated again with the walls' scattering added to the modes' widths. The values by axis within one grain include tunnelling.", "Tunnelling isn't calculated again for the mean values without four-phonon scattering and with one isotope of each element, but is held at 0.24 W/(m K).", "By the fitted force constants, the lowest optical mode at Γ is 39 cm⁻¹, with 51% of its kinetic energy on Ba (28% on Ba2 and 24% on Ba1), 29% on S (12% on S1) and 12% on Ni; and the lowest mode of the waves that double the cell, at the zone-boundary point q = (1, 0, 0) ≡ (0, 1, 0), is 21 cm⁻¹, moving the atoms mostly along c, with 66% of its kinetic energy on Ba (35% on Ba1 and 31% on Ba2), 17% on S and 15% on Zr. Under 40 cm⁻¹ the fit can be off by tens of cm⁻¹, and can hide a weak instability. A mode can be low because its atoms are heavy, so these shares needn't show which atom is held most loosely.", "At 600 K its phonons are strongly damped. Heat then also shifts their frequencies, which is left out, and can change the value by a third or more.", "A separate calculation of its harmonic spectrum, by frozen waves, found no imaginary mode at its own wavevectors."]}, "run_times": {"this_property": ["Drawing of randomly displaced supercells: 2 s on 4 vCPUs (AMD EPYC).", "r²SCAN+rVV10 single point, 42 runs (spin-polarised): from 1.9 min (108 atoms, 2×2×2 k-mesh) to 20 min (180 atoms, 6 k-points) on 16 vCPUs, summing to 6.2 h.", "r²SCAN+rVV10 single point, 2 runs (180 atoms, 12 k-points, spin-polarised): 10 to 12 min each on 32 vCPUs (Intel Xeon).", "PBEsol+U single point, 2 runs (36 atoms, 12 k-points, spin-polarised): 2.0 to 2.2 min each on 4 vCPUs (Intel Xeon).", "PBEsol+U single point, 2 runs (36 atoms, spin-polarised): 49 s (64 k-points) and 1.8 min (48 k-points) on 16 vCPUs.", "PBEsol+U search for the lowest filling of the orbitals (36 atoms, 4 k-points, spin-polarised, light settings): 6.6 min on 4 vCPUs (Intel Xeon).", "PBEsol+U relaxation (36 atoms, 24 k-points, spin-polarised, 7 steps): 60 s on 16 vCPUs (AMD EPYC).", "PBEsol+U single point with band energies, 3 runs (36 atoms, 48 k-points, spin-polarised): from 46 s (bands at 19 k-points) to 2.5 min (bands at 31 k-points) on 16 vCPUs, summing to 5.0 min.", "PBEsol+U DFPT permittivity and Born charges with their ground state (36 atoms, 48 k-points, 120-point k-mesh for the density and further k-points of its own for the field's response, spin-polarised): 13 min on 32 vCPUs (Intel Xeon).", "phono3py and FourPhonon, phonon Boltzmann transport with three-phonon scattering and randomly sampled four-phonon processes, after a fit of force constants to given forces (18 atoms, 390 three-phonon q-points): 5.4 min on 16 vCPUs (AMD EPYC).", "Together these used 124 vCPU-hours."]}}